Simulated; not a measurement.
{"formula": "CsTlRhF6", "space_group": "P312", "property": "effective masses", "method": {"name": "r²SCAN without spin–orbit coupling or phonons, as the bare bands' conductivity masses, averaged over each edge's carriers at 300 K", "program": "The DFT code and BoltzTraP2 26.3.1"}, "notes": ["A carrier's mass is the harmonic mean over directions.", "The distance to the next band is the least at one k-point, among the states within 0.1 eV of the edge.", "Spin–orbit coupling on its heavy atoms can change the masses markedly.", "The moments are held in their order, which a real crystal may have lost at 300 K. Another order, even of nearly the same energy, can halve or double a heavy mass.", "Values are capped at 50 mₑ. A heavier mass is only rough, and the interpolation's noise can make it far too light.", "The remaining notes are on the crystal's structure and ground state.", "The magnetic orders were compared without spin–orbit coupling, which is strong on Rh, and can change which is lowest.", "r²SCAN can choose the wrong magnetic order, or give one to a crystal that really has none."], "caution": "Some of these results are doubtful; see the notes after them.", "values": {"electron_mass_mₑ": 50, "electron_masses_by_direction_mₑ": {"in the ab plane": 34, "along c": "over 50"}, "electron_density_of_states_mass_mₑ": 13, "effective_density_of_conduction_states_at_300_K_per_cm3": 1.1e+21, "distance_to_the_next_conduction_band_of_its_spin_eV": 2.39, "hole_mass_mₑ": 28, "hole_masses_by_direction_mₑ": {"in the ab plane": 19, "along c": "over 50"}, "hole_density_of_states_mass_mₑ": 23, "effective_density_of_valence_states_at_300_K_per_cm3": 2.8e+21, "distance_to_the_next_valence_band_of_its_spin_eV": 0.0}, "structure": {"cell": {"a": 6.274, "c": 5.856}, "sites": [["Cs", "1a", 0, 0, 0], ["Tl", "1d", "1/3", "2/3", 0.5], ["Rh", "1f", "2/3", "1/3", 0.5], ["F", "6l", 0.4126, 0.0786, 0.6866]], "relaxed_in": "r²SCAN", "starting_structure": "a calculated one from the Alexandria database"}, "ground_state": {"method": "r²SCAN", "program": "dft", "energy_above_hull_meV_per_atom": 60, "magnetic_order": "antiferromagnetic", "kind_of_order_is_decided_in_this_method": false}, "notes_on_the_results": {"notes": ["Electrons: 33.8 mₑ in the ab plane and 700 along c, with a harmonic mean of 49.5. Their density-of-states mass, with all bands and valleys, is 12.7 mₑ. At the edge's own wavevector, the next band of its spin lies 2.52 eV higher. Among the states within 0.1 eV of the edge, that vertical distance falls to about 2.39 eV.", "Holes: 19.0 mₑ in the ab plane and 8000 along c, with a harmonic mean of 28.4. Their density-of-states mass, with all bands and valleys, is 23.0 mₑ. At the edge's own wavevector, the next band of its spin lies 0.05 eV lower. Among the states within 0.1 eV of the edge, that vertical distance falls to zero.", "HSE06 puts a band edge in another valley, so the masses may differ from these.", "The gap of these bands, 0.30 eV, is well under HSE06's, 0.97, so their edges may be other states than the real ones, or have other shapes.", "The magnetic cell is twice as large as the crystal's primitive cell. That folds the bands, so the next band can be the same one, brought from another wavevector.", "The remaining notes are on the crystal's structure and ground state.", "The magnetic order is undecided, since the lowest states are too close to rank with confidence.", "The gap depends on the order: in r²SCAN and on the same k-points, another state, with a net moment of 1.0 μB per formula unit, has a gap that is 0.08 eV narrower.", "Without a U, the gap in r²SCAN of a compound with moments on an open d shell can be several times too narrow."], "on_the_method": {"known_error": "We have no test on magnets or on bands as narrow as its electrons' and holes', whose masses depend strongly on the functional, and whose real carriers often hop as small polarons."}}, "run_times": {"this_property": ["r²SCAN single point with band energies, 4 runs (18 atoms, 144 k-points, spin-polarised): from 21 s (bands at 28 k-points) to 2.5 min (bands at 320 k-points) on 16 vCPUs (Intel Xeon), summing to 5.0 min.", "BoltzTraP2, band interpolation and Boltzmann transport (18 atoms, 8 bands, 28 irreducible k-points): 5 s on 4 vCPUs (Intel Xeon).", "Together these used 81 vCPU-minutes."]}}